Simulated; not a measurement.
{"reaction": "RuBr3 + NH3 → RuBr2(NH2) + HBr", "what": "Exchange of Br in ruthenium tribromide with NH3, in the gas", "ligands": {"NH2": "amido"}, "about": "Each species is calculated as one uncharged molecule in vacuum, in its lowest form found, whatever its form in a real solid, liquid or vapour. Molecules are chosen to fill series, and some have never been made.", "series": ["Exchange of Br in MBr3 with NH3, in the gas", "Exchange of X in RuX3 with NH3, in the gas", "Exchange of Br in RuBr3 with a co-reactant, in the gas"], "method": {"program": "The DFT code, in Gaussian basis sets, with all electrons and scalar relativity (X2C).", "structures": "Shapes, conformers and spins were searched with the learned potential OrbMol-v2. The lowest few of each spin were then relaxed in PBE0-D3(BJ), which also gave the harmonic vibrations. That used x2c-TZVPPall on C and H, and the energies' basis on other atoms.", "energies": "Single points on those structures, each with a search for lower electronic states, in x2c-TZVPPall (quadruple zeta from K on) with added diffuse functions, and with no counterpoise correction. Open shells are unrestricted, and so is a singlet where that lowers it. Each species has the spin that is lowest in ωB97M-V, which is the main method. ωB97M(2) is a double hybrid. Its second-order term can fail badly for a partly filled d shell, above all in the first row.", "CCSD(T)": "On restricted Hartree–Fock orbitals, in x2c-TZVPPall, plus MP2's change on going to x2c-QZVPPall with added diffuse functions. Hf to Hg instead have cc-pwCVTZ-PP and cc-pwCVQZ-PP, with core potentials. The valence is correlated, with any shells just under it, and the rest is frozen. It isn't extrapolated to a complete basis. Where CCSD(T)'s reference wasn't Hartree–Fock's lowest determinant, both runs of MP2 kept that reference, by maximum overlap. ", "thermal_terms": "An ideal gas at 1 bar, of rigid rotors with PBE0-D3(BJ)'s unscaled harmonic vibrations. The entropy of modes under about 100 cm⁻¹ is damped by Grimme's formula. Only one conformer counts, so entropies and free energies of floppy molecules are rough. All the methods share these terms, and the spin–orbit shift.", "charges_and_bond_orders": "Intrinsic charges and spin populations come from the DFT code's own form of intrinsic atomic orbitals, and bond orders are Wiberg–Mayer indices in similar orbitals.", "spin_orbit_coupling": "Its shift is that of self-consistent two-component PBE0, in a triple-zeta basis with spin–orbit core potentials on heavy atoms. A light degenerate radical has its first-order lowering instead, and a free F, Cl or Br atom has its hydride's shift plus that lowering (an atom's from the DFT code's built-in PBE atom)."}, "check_against_measurements": "This reaction counts as unchecked, as the check had too few cases like it. On 30 measured exchange enthalpies (nearly all the mean, per ligand, of replacing all of a centre's halides, methyls or hydrides with HF or water), ωB97M-V is off by a mean of 5 kJ/mol (11%), and passes the marks that were set beforehand.", "check_of_the_search": "Of 139 random reactions that were searched again, with 2.5 times the effort and other random starts, 0 of 263 species and 2 of 32 saddles came out over 4 kJ/mol lower. The largest fall in a barrier was 41 kJ/mol (13%). The reaction enthalpies moved by a mean of 0.1 kJ/mol (0.04%). That leaves out 1 whose repeat hadn't ended.", "doubts": ["Some of these results are doubtful; see the notes after them."], "products_less_reactants": {"enthalpy_at_298_K_kJ_per_mol": {"ωB97M-V": 46.6, "PBE0-D3(BJ)": 60.0, "r²SCAN-D4": 70.3, "ωB97M(2)": 47.6, "CCSD(T)": 53.6}, "agreement": "The 5 values agree on its sign. They span 24 kJ/mol, or 51% of ωB97M-V's.", "its_parts_kJ_per_mol": {"ωB97M-V electronic energy": 57.6, "spin–orbit shift": -1.2, "PBE0-D3(BJ) zero-point energy": -8.1, "heating to 298 K": -1.7}, "PBE0-D3(BJ)_entropy_at_298_K_J_per_mol_K": -14, "ωB97M-V_Gibbs_energy_at_1_bar_kJ_per_mol": {"298 K": 51, "500 K": 52, "700 K": 52}, "D3(BJ)_dispersion's_part_of_PBE0's_value_kJ_per_mol": 1.3}, "barrier": {"path": "One step, in the reactant's spin, in which one molecule of the co-reactant binds to the centre, and passes a hydrogen to the leaving ligand's donor atom. No other mechanism was searched, and one may be faster. No saddle in the product's spin was searched, nor the crossing to it, so the real rate may be higher or lower by powers of ten. Any complex of the two reactants isn't calculated here. Where a Lewis acid meets a base such as NH3 or H2O, the barrier from their complex can be higher by 100 kJ/mol or more.", "search": "It's the lowest found in 16 tries with the learned potential OrbMol-v2, refined in PBE0-D3(BJ). It was followed downhill to both sides in PBE0-D3(BJ) too.", "check_against_measurements": "This kind of step is unchecked, as the check had no such case. A check on 9 measured activation energies (of β-hydride elimination from alkyls of B, Al and Ga, and of the decay of SiH4, Si2H6 and GeH4) missed its marks, as only 5 gave a saddle in PBE0. With ωB97M-V added for such saddles, 9 of the same cases give one, and ωB97M-V is off by a mean of 10 kJ/mol (6.3%), and most on Si2H6, whose saddle lies under its products. Its changes between like molecules are 83% off, and too few are clear for a verdict.", "notes": ["The saddle is a quartet, and leads to products of that spin or to their complex. Reaching the doublet product needs a change of spin, and a saddle in that spin may lie lower."], "from_the_separate_reactants_to_the_saddle_without_tunnelling": {"enthalpy_at_298_K_kJ_per_mol": {"ωB97M-V": 49.6, "PBE0-D3(BJ)": 53.4, "r²SCAN-D4": 59.9, "ωB97M(2)": 56.3, "CCSD(T)": 54.0}, "agreement": "The 5 values agree on its sign. They span 10 kJ/mol, or 21% of ωB97M-V's.", "its_parts_kJ_per_mol": {"ωB97M-V electronic energy": 58.4, "spin–orbit shift": 0.7, "PBE0-D3(BJ) zero-point energy": -6.2, "heating to 298 K": -3.3}, "PBE0-D3(BJ)_entropy_at_298_K_J_per_mol_K": -135, "ωB97M-V_Gibbs_energy_at_1_bar_kJ_per_mol": {"298 K": 90, "500 K": 118, "700 K": 145}, "D3(BJ)_dispersion's_part_of_PBE0's_value_kJ_per_mol": -10.8}, "saddle_in_PBE0-D3(BJ)": {"imaginary_wavenumber_cm⁻¹": 152, "breaking": [{"bond": "N–H", "length_Å": 2.072, "order": 0.07}, {"bond": "Ru–Br", "length_Å": 2.921, "order": 0.21}], "forming": [{"bond": "Br–H", "length_Å": 1.446, "order": 0.87}, {"bond": "Ru–N", "length_Å": 1.921, "order": 1.02}], "moving_hydrogen's_intrinsic_charge_e": 0.2, "centre's_intrinsic_charge_e": 0.94, "atoms_Å": "Ru 0.000 0.000 0.000; Br 0.432 -1.225 -2.616; Br 1.497 1.826 -0.339; Br -2.023 -0.861 0.896; N 1.203 -1.432 0.440; H 1.420 -1.561 -1.616; H 1.688 -1.315 1.323; H 0.762 -2.346 0.428"}}, "rates": {"method": "Transition-state theory for this one path, with no tunnelling or recrossing, for a free precursor molecule in 100 Pa of the co-reactant. It's capped where the step or its reverse would outrun the collisions of hard spheres 5 Å across. Where the two bind by over about 90 kJ/mol, most of the precursor can be held as their complex, and reacts more slowly than this. No saddle in the product's spin was searched, nor the crossing to it, so the real rate may be higher or lower by powers of ten. It's the forward rate alone, in the high-pressure limit, so a small molecule at a reactor's pressure can be far slower, and a surface far faster. The rates aren't checked against measurements, and an error of 10 kJ/mol changes one 8-fold at 300 °C. The methods share their entropies, whose error can be tenfold too, and isn't in the spread.", "200 °C": {"log10_of_the_rate_per_s": {"ωB97M-V": -2.6, "PBE0-D3(BJ)": -3.0, "r²SCAN-D4": -3.7, "ωB97M(2)": -3.3, "CCSD(T)": -3.1}, "spread_across_methods_in_powers_of_ten": 1.1, "in_ωB97M-V": {"set_by": "the saddle", "ΔH_kJ_per_mol": 51, "log10_of_the_prefactor_of_exp(−ΔH/RT)_per_s": 3.0}}, "300 °C": {"log10_of_the_rate_per_s": {"ωB97M-V": -1.6, "PBE0-D3(BJ)": -1.9, "r²SCAN-D4": -2.5, "ωB97M(2)": -2.2, "CCSD(T)": -2.0}, "spread_across_methods_in_powers_of_ten": 0.9, "in_ωB97M-V": {"set_by": "the saddle", "ΔH_kJ_per_mol": 52, "log10_of_the_prefactor_of_exp(−ΔH/RT)_per_s": 3.2}}, "400 °C": {"log10_of_the_rate_per_s": {"ωB97M-V": -0.8, "PBE0-D3(BJ)": -1.1, "r²SCAN-D4": -1.6, "ωB97M(2)": -1.3, "CCSD(T)": -1.2}, "spread_across_methods_in_powers_of_ten": 0.8, "in_ωB97M-V": {"set_by": "the saddle", "ΔH_kJ_per_mol": 53, "log10_of_the_prefactor_of_exp(−ΔH/RT)_per_s": 3.3}}}, "species": [{"species": "RuBr3", "name": "ruthenium tribromide", "formula": "Br3Ru", "spin": "quartet", "⟨S²⟩_in_ωB97M-V": 3.775, "spins_tried": ["doublet", "quartet", "sextet"], "electronic_energies_of_other_low_spins_over_this_one_kJ_per_mol": {"sextet": {"ωB97M-V": 31.3, "PBE0-D3(BJ)": 20.9, "r²SCAN-D4": 22.3, "ωB97M(2)": 35.6}, "doublet": {"ωB97M-V": 42.1, "PBE0-D3(BJ)": 44.6, "r²SCAN-D4": 48.5, "ωB97M(2)": 38.1}}, "starts_relaxed": {"by the learned potential": 54, "by DFT, until clearly higher": 15}, "in_PBE0-D3(BJ)": {"bonds_to_the_centre": [{"ligand": "Br", "count": 2, "distances_Å": {"Ru–Br": 2.34}, "bond_order": 0.89, "relaxed_force_constant_N_per_m": 218, "ligand's_intrinsic_charge_e": -0.32}, {"ligand": "Br", "count": 1, "distances_Å": {"Ru–Br": 2.303}, "bond_order": 1.08, "relaxed_force_constant_N_per_m": 232, "ligand's_intrinsic_charge_e": -0.17}], "angles_degrees": {"Br–Ru–Br": [105, 149]}, "centre's_charge_e": {"intrinsic": 0.81, "Bader": 0.96}, "centre's_intrinsic_spin_population": 2.42, "dipole_moment_D": 0.24, "highest_filled_level_eV": -7.73, "orbital_gap_eV": 3.09, "zero_point_energy_kJ_per_mol": 6.3, "entropy_at_298_K_J_per_mol_K": 381, "strongest_harmonic_infrared_bands_[cm⁻¹,km/mol]": [[305, 27], [330, 82]], "atoms_Å": "Ru 0.000 0.000 0.000; Br 1.275 -0.819 -1.783; Br 0.034 2.292 -0.231; Br -1.293 -0.408 1.907"}}, {"species": "NH3", "name": "ammonia", "formula": "H3N", "smiles": "N", "spin": "singlet"}, {"species": "RuBr2(NH2)", "name": "amidodibromoruthenium", "formula": "H2Br2NRu", "spin": "doublet", "⟨S²⟩_in_ωB97M-V": 0.754, "spins_tried": ["doublet", "quartet", "sextet"], "electronic_energies_of_other_low_spins_over_this_one_kJ_per_mol": {"quartet": {"ωB97M-V": 18.4, "PBE0-D3(BJ)": 12.2, "r²SCAN-D4": 1.1, "ωB97M(2)": 23.1}}, "starts_relaxed": {"by the learned potential": 78, "by DFT, until clearly higher": 15}, "in_PBE0-D3(BJ)": {"bonds_to_the_centre": [{"ligand": "Br", "count": 2, "distances_Å": {"Ru–Br": 2.346}, "bond_order": 0.82, "relaxed_force_constant_N_per_m": 219, "ligand's_intrinsic_charge_e": -0.36}, {"ligand": "NH2", "count": 1, "distances_Å": {"Ru–N": 1.806}, "bond_order": 1.21, "relaxed_force_constant_N_per_m": 476, "ligand's_intrinsic_charge_e": -0.08}], "angles_degrees": {"Br–Ru–Br": [125], "Br–Ru–N": [117]}, "centre's_charge_e": {"intrinsic": 0.79, "Bader": 1.02}, "centre's_intrinsic_spin_population": 1.06, "dipole_moment_D": 3.91, "highest_filled_level_eV": -6.57, "orbital_gap_eV": 3.23, "zero_point_energy_kJ_per_mol": 72.9, "entropy_at_298_K_J_per_mol_K": 362, "strongest_harmonic_infrared_bands_[cm⁻¹,km/mol]": [[330, 35], [587, 158], [774, 66], [3495, 63], [3606, 34]], "atoms_Å": "Ru 0.000 0.000 0.000; Br 1.466 -1.830 -0.079; Br 0.185 1.944 -1.299; N -1.385 -0.096 1.155; H -1.335 0.231 2.113; H -2.289 -0.482 0.909"}}, {"species": "HBr", "name": "hydrogen bromide", "formula": "HBr", "smiles": "Br", "spin": "singlet"}], "notes_on_the_results": {"doubts": ["In ωB97M-V the quartet of RuBr2(NH2) is only 18 kJ/mol higher, which is too little to be sure of its spin.", "The DFT code warned of RuBr3 in CCSD(T) (reference not lowest), so that method's value is less sure."]}, "run_times": ["search over shapes, conformers and spins, with the learned potential OrbMol-v2, 4 runs (2 to 6 atoms): 10 to 67 s each on 4 vCPUs (AMD EPYC).", "PBE0-D3(BJ) relaxations and vibrations, in the DFT code, 4 runs (2 to 6 atoms): 6 to 9,921 s each on 4 vCPUs (AMD EPYC).", "single points in four functionals, with PBE0's charges and bond orders, in the DFT code, 7 runs (2 to 6 atoms): 10 to 493 s each on 4 vCPUs (AMD EPYC).", "PBE0 single points without and with spin–orbit coupling, in the DFT code, 5 runs (2 to 8 atoms): 3 to 172 s each on 4 vCPUs (AMD EPYC).", "CCSD(T) in a triple-zeta basis, and MP2 in a quadruple-zeta one, in the DFT code, 3 runs (4 to 6 atoms): 707 to 934 s each on 16 vCPUs (AMD EPYC, Intel Xeon).", "CCSD(T) in a triple-zeta basis, and MP2 in a quadruple-zeta one, in the DFT code, 2 runs (2 to 4 atoms): 3 s each on 4 vCPUs (AMD EPYC).", "search for the saddle point, with the learned potential OrbMol-v2 (8 atoms): 126 s on 4 vCPUs (AMD EPYC).", "PBE0-D3(BJ) saddle search and vibrations, in the DFT code (8 atoms): 5,402 s on 8 vCPUs (Intel Xeon).", "single points in four functionals, with PBE0's charges and bond orders, in the DFT code (8 atoms): 318 s on 8 vCPUs (AMD EPYC).", "CCSD(T) in a triple-zeta basis, and MP2 in a quadruple-zeta one, in the DFT code, in which at least one calculation stopped for want of memory (8 atoms): 478 s on 16 vCPUs (AMD EPYC).", "CCSD(T) in a triple-zeta basis, and MP2 in a quadruple-zeta one, in the DFT code (8 atoms): 1,097 s on 32 vCPUs (AMD EPYC)."]}